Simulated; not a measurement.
{"formula": "NaBaP3O9", "space_group": "P2_12_12_1", "property": "point defect", "of": {"defect": "Cl on O's site", "site": ["O", "4a", 0.0106, 0.0611, 0.9275]}, "method": {"name": "HSE06 supercell at one k-point, with the atoms held where r²SCAN left them after a search in PBEsol, and corrected for its size", "program": "VASP 6.6.1, with our DFT code for the band gap and the permittivities, and pydefect 0.10.1 for the correction"}, "notes": ["Only the nearest neighbours are listed, so longer bonds may be left out.", "The remaining notes are on the crystal's structure and ground state.", "The gap in r²SCAN is typically 20 to 30% too narrow, by our tests."], "caution": "Some of these results are doubtful; see the notes after them.", "structure": {"cell": {"a": 5.773, "b": 11.09, "c": 12.32}, "sites": [["Na", "4a", 0.102, 0.0245, 0.3647], ["Ba", "4a", 0.0965, 0.3925, 0.4176], ["P", "4a", 0.09, 0.2996, 0.6854], ["P", "4a", 0.1022, 0.6512, 0.6438], ["P", "4a", 0.115, 0.9121, 0.6292], ["O", "4a", 0.0106, 0.0611, 0.9275], ["O", "4a", 0.0218, 0.999, 0.5481], ["O", "4a", 0.0846, 0.1805, 0.7593], ["O", "4a", 0.0816, 0.4028, 0.7766], ["O", "4a", 0.1062, 0.7785, 0.58], ["O", "4a", 0.1224, 0.8038, 0.8846], ["O", "4a", 0.1576, 0.062, 0.1807], ["O", "4a", 0.169, 0.3741, 0.1943], ["O", "4a", 0.1845, 0.6931, 0.1271]], "relaxed_in": "r²SCAN", "starting_structure": "a measured one from the Crystallography Open Database"}, "values": {"host_band_gap_eV": 7.45, "stable_charges": [1, -1], "transition_levels": [{"charges": "+1/-1", "above_valence_band_eV": 4.61, "below_conduction_band_eV": 2.84}]}, "ground_state": {"method": "r²SCAN", "program": "our DFT code", "energy_above_hull_meV_per_atom": 0, "magnetic_order": "none"}, "notes_on_the_results": {"notes": ["Charges from +1 to −1 were calculated, in a supercell of 112 atoms whose images lie 11.5 Å apart. There, at one mean-value k-point, away from Γ, VASP relaxed 13 defect structures with PBEsol, and then, with r²SCAN, the best at each charge that the defect held. A relaxation stops, often at its first step in the second functional, once it is predicted to gain under 4 meV more in the first or 8 meV in the second, and that gain is counted. One that runs out of steps may have up to 50 meV left. The size correction (after Kumagai and Oba) uses a static permittivity of 5.9 to 6.4 by axis. Of three sites it is on the one that is lowest at a charge of +1, by 0.08 and 1.24 eV in PBEsol. Its other charges were started only there, and on another site its levels may differ. Of the nine sites that O has, only three were calculated.", "VASP then ran HSE06 on three of the defect's structures and on the perfect cell, with the atoms held. Those are the states that were stable in r²SCAN or might become so, and the hybrid hasn't tested any other charge. The valence-band top is the perfect cell's highest level, moved by r²SCAN's step from its k-point to the true top, and the gap of 7.5 eV is HSE06's by our DFT code.", "As the Fermi level rises through the gap, the defect's charge goes from +1 to −1. (+1/−1) lies 4.61 eV above the valence-band top and 2.84 eV below the conduction-band bottom. It takes more than one electron at once (negative U), and there the charge 0 lies 0.31 eV higher.", "Counting from the valence-band top, the study from r²SCAN's energies, in the same gap, has (+1/−1) at 4.58 eV.", "At a charge of +1, it has 1 P at 1.97 Å and 1 Na at 2.90 Å, where O had 1 P at 1.48 Å and 1 Na at 2.55 Å, and lies 0.3 Å off the site. At a charge of −1, it has 1 Na at 2.51 Å, 2 P at 2.74 Å, 5 O at 2.80 to 2.97 Å and 1 Ba at 3.02 Å, where O had 1 P at 1.48 Å, 2 O at 2.50 Å, 1 Na at 2.55 Å and 1 Ba at 2.74 Å, and lies 0.9 Å off the site, and one O atom has moved 1.0 Å away from the defect's site.", "HSE06 often makes so wide a gap too narrow, by a few tenths of an eV or, in the widest, by over 2 eV, so levels may lie further from one edge or both than is given, and one just inside the true gap may be missed."], "on_the_method": {"known_error": "Twenty donors' levels were 0.13 eV from measured ones on average, but the eight deeper than 0.1 eV were 0.3 off and the worst 1.2."}}, "run_times": {"this_property": ["Our DFT code, r²SCAN single point (56 atoms, 12 k-points): 51 s on 4 vCPUs (AMD EPYC).", "Our DFT code, HSE06 single point with band energies (56 atoms, 8 k-points, bands at 2 k-points): 4.3 min on 32 vCPUs (AMD EPYC).", "Our DFT code, r²SCAN single point with band energies (56 atoms, 45 k-points, bands at 4 k-points): 24 s on 16 vCPUs (AMD EPYC).", "Our DFT code, r²SCAN DFPT Γ-point phonons, permittivity and Born charges with their ground state (56 atoms, 12 k-points, further k-points of its own for the field's response): 4.7 min on 16 vCPUs (AMD EPYC).", "pydefect, finite-size charge corrections, 14 runs: 2 to 3 s each on 4 vCPUs (AMD EPYC), summing to 38 s.", "Its runs, timed or not, include those on the perfect crystal, and the semilocal search for the defect's structures."]}}